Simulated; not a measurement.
{"formula": "Hf4Ta2Zn3C3", "space_group": "C2/c", "property": "electric field gradients and quadrupole couplings", "method": {"name": "r²SCAN", "program": "dft", "known_error": "In our tests on 74 crystals, 83 quadrupole couplings of various elements lay typically 10% from the measured ones, and within 25% four times in five, though small ones can be far off."}, "notes": ["The gradients are for atoms at rest. Vzz is the tensor's principal value of largest size. A coupling is the size of eQVzz/h, for the isotope's tabulated quadrupole moment Q (Stone, IAEA, INDC(NDS)-0833, 2021). A site's number counts its element's sites in the structure's order.", "Spin–orbit coupling is left out, which can move the gradients at and beside Hf and Ta. In our tests it moved some heavy elements' by next to nothing, and Bi's in Bi₂Se₃ by over half."], "values": {"sites": {"Hf1": {"Vzz_1e21_V_per_m2": 12.0, "asymmetry": 0.09, "isotope": "177Hf", "quadrupole_coupling_size_MHz": 976, "highest_NQR_line_MHz": 209}, "Hf2": {"Vzz_1e21_V_per_m2": 12.0, "asymmetry": 0.12, "isotope": "177Hf", "quadrupole_coupling_size_MHz": 976, "highest_NQR_line_MHz": 209}, "Ta": {"Vzz_1e21_V_per_m2": 4.16, "asymmetry": 0.2, "isotope": "181Ta", "quadrupole_coupling_size_MHz": 319, "highest_NQR_line_MHz": 68.1}, "Zn1": {"Vzz_1e21_V_per_m2": -10.3, "asymmetry": 0.68, "Vzz_axis": "at 89° to its shortest bond (to Zn)", "isotope": "67Zn", "quadrupole_coupling_size_MHz": 30.5, "highest_NQR_line_MHz": 8.51}, "Zn2": {"Vzz_1e21_V_per_m2": -10.3, "asymmetry": 0.68, "Vzz_axis": "at 89° to its shortest bond (to Zn)", "isotope": "67Zn", "quadrupole_coupling_size_MHz": 30.5, "highest_NQR_line_MHz": 8.52}, "C1": {"Vzz_1e21_V_per_m2": -0.76, "asymmetry": 0.28}, "C2": {"Vzz_1e21_V_per_m2": 0.38, "asymmetry": 0.24}}}, "structure": {"cell": {"a": 9.675, "b": 5.583, "c": 14.135, "beta": 103.49}, "sites": [["Hf", "8f", 0.1158, 0.0787, 0.0951], ["Hf", "8f", 0.2152, 0.0859, 0.4049], ["Ta", "8f", 0.0582, 0.4147, 0.9204], ["Zn", "4e", 0, 0.8588, 0.25], ["Zn", "8f", 0.1375, 0.4458, 0.2492], ["C", "4c", 0.25, 0.25, 0], ["C", "8f", 0.0832, 0.2505, 0.5]], "relaxed_in": "r²SCAN", "starting_structure": "a calculated one from the Open Quantum Materials Database"}, "ground_state": {"method": "r²SCAN", "program": "dft", "energy_above_hull_meV_per_atom": 67, "magnetic_order": "none"}, "notes_on_the_results": {"notes": ["At Hf1, Hf2, Ta, C1 and C2, a coarser mesh of k-points may change the gradient by up to a quarter, or by 0.04 × 10²¹ V/m² where it is small."]}, "run_times": {"this_property": ["r²SCAN single point with electric field gradients, 2 runs (24 atoms): 51 s (243 k-points) and 2.2 min (576 k-points) on 16 vCPUs (Intel Xeon)."]}}